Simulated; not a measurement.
{"step": "CH3OH* → CH3* + OH*", "covered_by": "CO*, 6 in the cell, or 6.0 a nm²", "face": "Rh(111)", "about": "Part of a network of reactions for the thermal atomic layer deposition of Rh on itself. The slab was cut from the crystal at rev-vdW-DF2's lattice (a = 3.811 Å), and is 6.6 Å thick, with its lowest 50% of atoms held. In rev-vdW-DF2's tests of this slab with Cl, CO and an adatom, a finer k-mesh than the energies' moved an energy of adsorption by up to 0.01 eV (0.6%), a wider cell (where the site was the same) by 0.04 eV (2.1%), and more held layers by 0.06 eV (3.0%), where the percentages are of those energies' mean size. The clean slab has no moment in rev-vdW-DF2, but r²SCAN+rVV10 has a magnetic state that is 3 meV an atom lower, which isn't used.", "method": "Plane-wave PAW DFT in our DFT code. rev-vdW-DF2 made the structures and vibrations, from starts that learned potentials proposed, and r²SCAN+rVV10, optB88-vdW and RPBE are single points on those structures. optB88-vdW is close kin to rev-vdW-DF2, so their agreement shows little. RPBE has no dispersion, so it binds large fragments too weakly, to the slab and to each other. A star marks what is adsorbed. Energies are electronic, with no zero-point energy unless they say so. PET-MAD ran with D3 dispersion. The slab is Rh64, with its lowest 32 atoms held, in a cell of 1.01 nm² by 25 Å, with a dipole correction. Its k-mesh is 2×2 shifted for structures and 3×3 shifted for energies, which are extrapolated from a Gaussian smearing of 0.2 eV. Each energy had a search for lower electronic states. rev-vdW-DF2's also tested for a magnet, and the other methods have spin only where it found one. In a bond or a structure the slab's atoms are marked (s) and the layer's (l), and z is from the slab's highest atom under the layer alone. Atoms count as bonded within 1.22 times the sum of their covalent radii plus 0.1 Å, and hollows of different stacking aren't told apart. Wavenumbers are with the slab held still, so by the reduced mass the stretch of a bond to one of its atoms is too low, by up to about half where that atom is much the lighter. The layer is held still too, so the stretch of a heavy atom's bond to one of its light atoms can be several times too low. The layer's copies are spectators, and whatever the equation names is added to them. Every structure has that same count, which stay whole on the slab but are arranged anew, and its energy is taken against the layer alone, as its own search arranged it, which needn't be the lowest way. What is added can squeeze the spectators into the rest of a small cell, which can cost more than on a wide face at this coverage. Only a metal atom that is added, bare or in a complex, may bond to spectators, and not if one of its ligands is their like. Any other bond to one counts as another species, and so as another step. Whether such a layer would form, or last at a process's temperature, isn't tested here. Each reactant and product is at its lowest found, in a cell of its own with the whole layer.", "the_layer_alone_in_rev-vdW-DF2": {"copies_by_their_bonds": {"C to 3 Rh": 6}}, "search": "The learned potential PET-MAD began 18 scans and 40 guesses with the bonds half made, tried tops in 112 further arrangements of the spectators, and refined the lowest. DFT tried 1 of its lowest paths, and a lower one may exist. Moves between sites, of the spectators too, are taken to be faster than the step.", "known_errors": ["Against 15 barriers of small molecules on Ru, Rh, Ir and NiAl, derived from measurements (three are those of functionals that match molecular beams, one of them RPBE), the mean absolute error was 0.41 eV (46% of the mean size) in rev-vdW-DF2, 0.50 (55%) in r²SCAN+rVV10, 0.35 (39%) in optB88-vdW and 0.16 (18%) in RPBE. On average rev-vdW-DF2 put the 7 from the gas 0.56 eV (77%) too low, the 5 splittings on the surface 0.29 eV (31%) too low and the 3 recombinations 0.28 eV (22%) too high. In rev-vdW-DF2, 29 differences between them of over 0.2 eV (0.87 on average) were 58% off, and 86% had the right sign. So rev-vdW-DF2 missed our pass mark (0.2 eV and 25%, with differences under 50% off and 85% right in sign). RPBE met it. Trends between faces are barely tested. No measured case had a halogen, a precursor or a large ligand, or was on Mo or a silicide.", "That check is of clean faces. Among spectators only two values were checked, water's binding among O on Ru and CO's barrier to burning among O on Rh (with 0.44 of a layer, against the measured 0.5), and the mean absolute error was 0.18 eV (20% of the mean size) in rev-vdW-DF2, 0.33 (37%) in r²SCAN+rVV10, 0.18 (21%) in optB88-vdW and 0.27 (30%) in RPBE. These are too few for a pass.", "A lower arrangement may exist. A fragment that is no step's reactant has seldom had such a start.", "Of 161 random states and tops on covered faces, a search twice as long from another seed found one lower by over 0.1 eV for 29 (18%), by 1.12 eV at most, and only a higher one for 25. It found one for 1 of the 2 that had none.", "In 14 random cases with no spin in the narrower cells, VASP's r²SCAN+rVV10 gave the saddles' heights over their two ends within 0.008 eV of this program's on average (1.0% of their mean size), and 0.04 eV at worst."], "outcome": "The top is a saddle that was converged on DFT's forces, with a negative curvature along its mode. DFT relaxations from its two sides gave the structures before and after it. Those could stop at 0.05 eV/Å, so either may be a shelf and no true minimum.", "top_above_the_reactants_eV": {"covered": {"rev-vdW-DF2": 1.65, "r²SCAN+rVV10": 1.72, "optB88-vdW": 1.69, "RPBE": 1.83, "range": "0.18 eV, 10% of their mean size (0.07 eV without RPBE)"}, "clean": {"rev-vdW-DF2": 1.83, "r²SCAN+rVV10": 1.92, "optB88-vdW": 1.83, "RPBE": 1.99}}, "top_above_the_free_molecule_eV": {"covered": {"rev-vdW-DF2": 0.56, "r²SCAN+rVV10": 0.42, "optB88-vdW": 0.54, "RPBE": 1.59, "range": "1.17 eV, 150% of their mean size (0.14 eV without RPBE)", "signs": "agree"}, "clean": {"rev-vdW-DF2": 1.17, "r²SCAN+rVV10": 1.1, "optB88-vdW": 1.13, "RPBE": 1.96}}, "top_above_the_products_eV": {"covered": {"rev-vdW-DF2": 1.44, "r²SCAN+rVV10": 1.65, "optB88-vdW": 1.47, "RPBE": 1.36, "range": "0.29 eV, 20% of their mean size (0.21 eV without RPBE)"}, "clean": {"rev-vdW-DF2": 2.03, "r²SCAN+rVV10": 2.35, "optB88-vdW": 1.91, "RPBE": 1.76}}, "reaction_energy_eV": {"covered": {"rev-vdW-DF2": 0.21, "r²SCAN+rVV10": 0.08, "optB88-vdW": 0.22, "RPBE": 0.46, "range": "0.38 eV, 157% of their mean size (0.14 eV without RPBE)", "signs": "agree"}, "clean": {"rev-vdW-DF2": -0.21, "r²SCAN+rVV10": -0.43, "optB88-vdW": -0.08, "RPBE": 0.23}}, "rise_of_the_top_from_the_clean_face_eV": {"rev-vdW-DF2": -0.61, "r²SCAN+rVV10": -0.68, "optB88-vdW": -0.59, "RPBE": -0.38, "range": "0.30 eV, 53% of their mean size (0.09 eV without RPBE)", "signs": "agree"}, "rates": {"about": "By transition-state theory, at kT/h over the highest in free energy of the top and the two sides, with no tunnelling, diffusion or count of equivalent paths. Where two fragments meet, a constant is per site, and is to be multiplied by both coverages. The adsorbate's atoms vibrate harmonically on a rigid slab, with imaginary modes and those under 50 cm⁻¹ raised to that, which understates the entropy of what is loosely bound. They leave out the layer's own vibrations and the entropy of its arrangements.", "°C": [200, 300, 400], "forward": {"rev-vdW-DF2_zero_point_change_to_the_top_eV": -0.17, "rev-vdW-DF2_prefactor_over_the_top_at_300_°C_per_s": "1.8e+12", "log10_rate_constant_per_s": {"rev-vdW-DF2": [-3.6, -0.8, 1.2], "r²SCAN+rVV10": [-4.3, -1.4, 0.7], "optB88-vdW": [-4.0, -1.1, 0.9], "RPBE": [-5.4, -2.3, -0.1], "range": [1.8, 1.5, 1.3], "range_without_RPBE": [0.7, 0.6, 0.5]}}, "backward": {"rev-vdW-DF2_zero_point_change_to_the_top_eV": -0.03, "rev-vdW-DF2_prefactor_over_the_top_at_300_°C_per_s": "1.4e+12", "log10_rate_constant_per_s": {"rev-vdW-DF2": [-2.9, -0.3, 1.5], "r²SCAN+rVV10": [-5.1, -2.1, 0.0], "optB88-vdW": [-3.2, -0.5, 1.3], "RPBE": [-2.0, 0.4, 2.1], "range": [3.1, 2.5, 2.1], "range_without_RPBE": [2.2, 1.8, 1.5]}}, "from_the_gas": {"about": "Of an ideal gas that is trapped at every collision, and then either leaves or takes this step, on 15 sites a nm². It assumes a free way to where the path begins, which may be a ready hole in the layer, so the real chance may be orders of magnitude lower.", "collisions_per_site_and_s_at_10_Pa": [14000.0, 13000.0, 12000.0], "log10_chance_per_collision_if_the_way_in_is_free": {"rev-vdW-DF2": [-9.6, -8.6, -7.9], "r²SCAN+rVV10": [-8.1, -7.4, -6.8], "optB88-vdW": [-9.4, -8.5, -7.8], "RPBE": [-20.6, -17.7, -15.6], "range": [12.5, 10.3, 8.8], "range_without_RPBE": [1.5, 1.2, 1.1]}}}, "in_rev-vdW-DF2": {"apart": {"CH3OH*": "O to 1 Rh", "CH3*": "C to 1 Rh", "OH*": "O to 3 Rh"}, "along_the_path": {"before": {"eV_against_the_top_on_the_structures_mesh": -1.51, "parting_C1–O5_Å": 1.46, "bonded": "O to 1 Rh"}, "top": {"eV_against_the_top_on_the_structures_mesh": 0.0, "parting_C1–O5_Å": 2.07, "bonded": "C to 1 Rh; H to 1 Rh; O to 1 Rh"}, "after": {"eV_against_the_top_on_the_structures_mesh": -1.31, "parting_C1–O5_Å": 3.71, "bonded": "C to 1 Rh; O to 2 Rh"}}, "at_the_top": {"bonds_to_the_slab_Å": {"C1–Rh(s)": [2.06], "H3–Rh(s)": [1.75], "O5–Rh(s)": [2.0]}, "own_bonds_Å": {"C1–H2": 1.09, "C1–H3": 1.22, "C1–H4": 1.09, "O5–H6": 0.98}, "bader_charge_e": -0.1, "bader_charges_e": {"C1": -0.06, "H2": 0.11, "H3": 0.05, "H4": 0.11, "O5": -0.86, "H6": 0.55}, "work_function_eV": {"the_layer_alone": 6.9, "with_it": 6.45}, "wavenumbers_cm-1": "402i 114 189 204 376 407 439 606 716 790 828 1138 1294 1418 1927 3015 3116 3543", "to_the_nearest_spectators_Å": ["H4–O(l) 2.39", "H3–C(l) 2.60", "H2–O(l) 2.75"], "structure_Å": "C1 0.00 0.00 2.08; H2 0.15 -0.96 2.58; H3 -1.16 0.01 1.70; H4 0.06 0.88 2.73; O5 2.06 0.08 1.91; H6 2.27 0.96 2.28; Rh(s) -0.48 0.13 0.09; Rh(s) 2.13 0.17 -0.09; O(l) -0.43 3.21 2.53; C(l) -3.29 -1.44 1.36; O(l) 0.86 -3.62 2.51"}}, "run_times": ["a search for a fragment's layers with the learned potential PET-MAD (104 atoms): 1,546 s on 16 vCPUs (AMD EPYC).", "anneals by molecular dynamics, and relaxations with a learned potential, and not DFT (76 atoms): 81 s on one shared H100.", "relaxations with a learned potential, and not DFT (76 atoms): 2 s on one shared H100.", "rev-vdW-DF2 relaxation of a slab in our DFT code, 5 runs (76 atoms): 43 to 188 s each on 16 vCPUs (AMD EPYC).", "rev-vdW-DF2 single point on a slab in our DFT code, with a search for lower electronic states, 3 runs (76 to 82 atoms): 25 to 807 s each on 16 vCPUs (AMD EPYC, Intel Xeon).", "a search for a fragment's poses with the learned potential PET-MAD (70 atoms): 238 s on 16 vCPUs (AMD EPYC).", "a search for a step's saddles with the learned potential PET-MAD, 2 runs (70 to 82 atoms): 1,313 to 2,742 s each on 16 vCPUs (AMD EPYC, Intel Xeon).", "a search for a fragment's poses among spectators with the learned potential PET-MAD (82 atoms): 355 s on 16 vCPUs (AMD EPYC).", "rev-vdW-DF2 search for a saddle and its ends in our DFT code, with the learned potential PET-MAD choosing the steps (82 atoms): 905 s on 16 vCPUs (Intel Xeon).", "r²SCAN+rVV10 single point on a slab in our DFT code, with a search for lower electronic states, 2 runs (76 to 82 atoms): 157 to 689 s each on 16 vCPUs (AMD EPYC, Intel Xeon).", "optB88-vdW single point on a slab in our DFT code, with a search for lower electronic states, 2 runs (76 to 82 atoms): 47 to 62 s each on 16 vCPUs (AMD EPYC).", "RPBE single point on a slab in our DFT code, with a search for lower electronic states, 2 runs (76 to 82 atoms): 51 to 62 s each on 16 vCPUs (AMD EPYC).", "rev-vdW-DF2 force constants of an adsorbate by finite differences in our DFT code (82 atoms): 960 s on 16 vCPUs (AMD EPYC)."]}